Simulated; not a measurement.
{"formula": "ZnGa2SeS3", "space_group": "P1", "property": "surface energy and band edges", "of": {"face": "(1 -1 0)", "terminations": ["GaSeS, with ZnGaS2 at 1.91 Å beneath it as cut", "ZnGaS2, with GaSeS at 1.91 Å beneath it as cut"]}, "method": {"name": "r²SCAN on a slab", "program": "dft"}, "notes": ["The cut breaks 5.0 Ga–S (2.29 Å) and 2.5 Zn–Se (2.45 Å) bonds per nm², for the two new faces together.", "The slab's two sides differ, so its energy and stress are their means, and any pair of numbers is in the order of the terminations.", "The slab is bare and stoichiometric. A learned potential (PET-OMat) chose its cut.", "The remaining notes are on the crystal's structure and ground state.", "The gap in r²SCAN is typically 20 to 30% too narrow, by our tests."], "caution": "Some of these results are doubtful; see the notes after them.", "values": {"mean_surface_energy_J_per_m2": null, "ionisation_energy_eV": null, "electron_affinity_eV": null}, "structure": {"cell": {"a": 5.367, "b": 5.395, "c": 6.439, "alpha": 113.85, "beta": 113.92, "gamma": 90.7}, "sites": [["Zn", "1a", 0, 0, 0], ["Ga", "1a", 0.5099, 0.4934, 0.0032], ["Ga", "1a", 0.7643, 0.2554, 0.5097], ["Se", "1a", 0.3805, 0.8648, 0.2775], ["S", "1a", 0.1361, 0.1239, 0.7465], ["S", "1a", 0.6237, 0.6164, 0.7463], ["S", "1a", 0.8846, 0.3821, 0.2589]], "relaxed_in": "r²SCAN", "starting_structure": "a calculated one from the Open Quantum Materials Database", "slab": {"atoms": 42, "thickness_A": 23.0, "surface_cell": {"a": 6.44, "b": 6.52, "gamma": 108.6}}}, "ground_state": {"method": "r²SCAN", "program": "dft", "energy_above_hull_meV_per_atom": 4, "magnetic_order": "none"}, "notes_on_the_results": {"notes": ["As cut, the slab has an electric field inside, from a polar cut or from charge that passes between its sides, and it wasn't relaxed. Another termination of this face needn't have one. Such a field tilts a slab's levels, and makes its energy depend on its thickness. So its figures are unreliable, and none is given as a value."], "on_the_method": {"known_error": "None applies, since it gives no value."}}, "run_times": {"this_property": ["The learned potential PET-OMat, first guess at the structure, which DFT may not use (7 atoms): 8 s on 4 vCPUs (AMD EPYC).", "The learned potential PET-OMat, screening and relaxations of candidate slabs, 6 runs (at most 128 atoms): from 44 s (1 face) to 3.7 min (14 faces) on 16 vCPUs (AMD EPYC), summing to 8.1 min.", "r²SCAN single point, 20 runs: from 19 s (42 atoms, 8 k-points, cell with vacuum) to 2.3 min (42 atoms, 81 k-points, cell with vacuum) on 16 vCPUs (AMD EPYC), summing to 18 min.", "r²SCAN single point, 7 runs: from 10 s (7 atoms, 96 k-points) to 27 s (42 atoms, 3 k-points, cell with vacuum) on 4 vCPUs (AMD EPYC), summing to 96 s.", "r²SCAN relaxation in a fixed cell, 2 runs (6 k-points, cell with vacuum, 7 steps): 35 s (42 atoms) and 58 s (63 atoms) on 16 vCPUs (AMD EPYC).", "r²SCAN single point with band energies (63 atoms, 8 k-points, bands at 22 k-points, cell with vacuum): 2.0 min on 16 vCPUs (AMD EPYC).", "r²SCAN single point with band energies, 2 runs (7 atoms, bands at 1 k-point): 8 s (72 k-points) and 8 s (4×4×4 k-mesh) on 4 vCPUs (AMD EPYC).", "HSE06 single point, 2 runs: 13 s (7 atoms, 72 k-points) and 78 s (42 atoms, 3 k-points, cell with vacuum) on 16 vCPUs (AMD EPYC).", "Together these used 8.6 vCPU-hours.", "These runs were for 7 cuts of its faces together."]}}